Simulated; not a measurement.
{"formula": "FePtSbO6", "space_group": "P-31c", "property": "band gap", "method": {"name": "HSE06, without phonons or spin–orbit coupling, but for the values that name the coupling", "program": "dft", "known_error": "In our tests on 44 magnetic insulators of 3d metals, HSE06 missed the measured gap, mostly an edge of absorption, by 0.7 eV on average, and was usually too wide."}, "notes": ["Excitations within a partly filled d shell can absorb light far below this gap.", "That is with the moments along c, and is only an estimate, since a magnet's band edges may be other states in the two methods.", "The remaining notes are on the crystal's structure and ground state.", "r²SCAN+U can choose the wrong magnetic order, or give one to a crystal that really has none."], "structure": {"cell": {"a": 5.134, "c": 8.672}, "sites": [["Fe", "2b", 0, 0, 0], ["Pt", "2c", "1/3", "2/3", 0.25], ["Sb", "2d", "2/3", "1/3", 0.25], ["O", "12i", 0.0025, 0.3404, 0.6277]], "relaxed_in": "r²SCAN+U (U = 2.5 eV on Fe)", "starting_structure": "a calculated one from the Alexandria database"}, "values": {"band_gap_eV": 2.69, "gap_type": "indirect", "valence_top_at": "L", "conduction_bottom_at": "M", "least_direct_gap_eV": 2.74, "least_direct_gap_at": "L", "band_gap_with_spin_orbit_eV": 2.67, "sizes_of_the_largest_moments_within_atomic_spheres_μB": {"Fe": 4.12}}, "ground_state": {"method": "r²SCAN+U", "program": "dft", "energy_above_hull_meV_per_atom": 64, "band_gap_eV": 1.57, "band_gap_with_spin_orbit_eV": 1.54, "magnetic_order": "antiferromagnetic"}, "notes_on_the_results": {"notes": ["The gap with spin–orbit coupling is HSE06's, less the 0.02 eV that the coupling takes from the gap in r²SCAN+U on this structure."]}, "run_times": {"this_property": ["HSE06 single point with band energies (18 atoms, 48 k-points, bands at 3 k-points, spin-polarised): 52 s on 16 vCPUs (AMD EPYC)."]}}